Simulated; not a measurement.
{"material": "amorphous SiO₂/largely crystalline HfO₂ with an oxide layer of 75% Ca and 25% Sn", "family": "dipole layers between amorphous silica and largely crystalline hafnia", "design": {"dopant": "Sn", "codopant": "Ca", "share": 75}, "added_cations_1e14_per_cm2": {"Ca": 5.44, "Sn": 1.81}, "method": "Learned potentials made this structure. NEP89 quenched the two films, and PET-MAD relaxed them, and then, with every mass set to 25 u, melted the middle of the stack at 5000 K, held it at 3200 K for 4.5 ps, cooled it to 1400 K in 9 ps and then to 100 K, and relaxed it. r²SCAN at 500 eV (PAW, Γ point, dipole correction) then relaxed it for up to 12 steps, towards 0.12 eV/Å. Atoms tagged 0 stayed where the potentials put them, and those tagged 2 moved as one body. The undoped stacks' and crystalline oxides' values were calculated beforehand in the DFT code, with the same PAW files. A threshold shift is the vacuum step of a blank, which is the same stack with a layer of HfO₂, less this stack's.", "check_against_measurements": "This method missed its check: for six elements, differences between mean shifts were 0.32 V off, where 0.25 was allowed and predicting no change gives 0.44. That supports a large change's direction, and not its size. The other quantities are unchecked. No measured shift was compared for Ca. No measured shift was compared for Sn.", "limits": "There is no silicon channel, gate metal or fixed charge, and the layer was put at the interface by hand. The potentials have no explicit long-range electrostatics. PET-MAD's energies favour large dipoles more than r²SCAN's do, so it probably exaggerates differences between layers. The slab's free faces can set its gap. The melt's height is fixed by an assumed volume for each oxide, which the added thickness mostly repeats.", "note": "This is one small glass. Its step scatters from glass to glass by 0.6 to 1.2 V, depending on the layer, so only the mean of many is a prediction. A state's shares are as the DFT code divides it among the atoms, and another division would give other shares.", "zero_of_the_shifts": "The blank only adds HfO₂ to HfO₂, which should shift nothing, yet its vacuum step lies 0.26 ± 0.05 V from that of the stack with no layer, for an unknown cause. So the zero of these shifts is unsure by about that much, and those from the blank were mostly more negative than the measured ones.", "threshold_shift_of_all_cells_V": {"mean": -0.666, "standard_error": 0.08, "cells": 123, "mean_from_the_stack_with_no_layer": -0.394}, "r2SCAN": {"vacuum_step_hafnia_less_silica_eV": -0.698, "slab_gap_eV": 3.171, "highest_filled_state_shares": {"O": 0.95, "Si": 0.0, "Hf": 0.02, "Sn": 0.0, "Ca": 0.02}, "lowest_empty_state_shares": {"O": 0.59, "Si": 0.04, "Hf": 0.0, "Sn": 0.33, "Ca": 0.04}, "threshold_shift_V": -0.641, "largest_force_left_eV_per_angstrom": 0.096, "dopants": {"Ca": {"effective_coordination_number": 4.81, "oxygen_bond_angstrom": 2.382, "share_of_its_oxygens_on_Si": 0.68, "share_of_its_oxygens_on_Hf": 0.41}, "Sn": {"effective_coordination_number": 4.41, "oxygen_bond_angstrom": 1.984, "share_of_its_oxygens_on_Si": 0.56, "share_of_its_oxygens_on_Hf": 0.33}}, "Si_O_Si_bridges": 40, "oxygens_on_one_Si": 16, "O_O_bonds": 0}, "structure_from_the_learned_potentials": {"cell_angstrom": [10.5, 10.5, 29.0], "elements": "O Si O O O O Si O O O Si O O O Si O O Si O Si O Si O O O Si O Si Si O Si Si O O O O Si O O O O O Si O O O O O Si Si Si Si O O O O O O O O Si O O Si Si Si O O Si O Si O Hf O O O Hf Hf Hf O O O Hf Hf O O O Hf Hf O O Hf O O O O Hf O O Hf Hf Hf O O O O O O Hf O Hf O O O O O Hf O Hf Hf O Hf O Hf O O O O O O Hf O Hf O O O O O Hf Hf O O O O O O Sn Sn O Ca Ca O Ca O O O O Ca Ca O Ca O", "tags": "101011110110010110111010100010111101110000100001001010100100000101101100222222211122122112121111122112221122211121212121212121212211221212111211111111111111111111", "positions_angstrom": [[2.896, 8.26, 11.081], [9.276, 6.598, 8.9], [1.042, 9.713, 9.974], [2.996, 5.014, 5.183], [5.02, 4.249, 12.516], [9.098, 7.299, 12.814], [0.723, 3.954, 15.822], [8.804, 10.429, 10.319], [1.563, 6.036, 6.914], [8.958, 6.323, 10.441], [10.346, 10.466, 10.78], [9.256, 2.443, 7.467], [2.486, 1.594, 8.907], [0.445, 9.744, 16.44], [8.118, 1.306, 7.356], [8.26, 2.427, 11.165], [1.71, 4.019, 14.488], [5.619, 5.34, 8.454], [3.281, 0.233, 11.385], [2.637, 9.713, 10.348], [7.815, 3.397, 13.608], [3.418, 9.474, 7.437], [2.888, 7.189, 13.488], [8.483, 7.932, 8.381], [0.495, 8.377, 14.232], [4.455, 5.193, 5.886], [5.246, 6.572, 5.523], [1.819, 4.564, 6.25], [1.131, 8.461, 15.707], [4.248, 5.209, 7.544], [3.797, 7.853, 14.69], [1.374, 2.489, 9.763], [9.839, 4.738, 15.448], [1.494, 4.653, 17.036], [0.328, 7.123, 8.846], [5.669, 6.926, 12.17], [9.683, 8.764, 13.384], [2.146, 3.156, 11.057], [0.644, 3.569, 8.754], [4.739, 2.2, 7.6], [10.146, 8.079, 6.472], [4.772, 8.794, 6.861], [9.8, 6.185, 11.82], [6.522, 4.073, 7.935], [7.016, 1.912, 6.322], [3.622, 9.763, 9.04], [6.17, 6.789, 7.982], [6.287, 0.637, 11.152], [5.922, 2.996, 6.844], [5.887, 7.631, 6.608], [7.623, 1.088, 10.384], [8.675, 8.676, 6.956], [2.732, 8.833, 15.515], [8.685, 10.321, 7.005], [0.31, 1.523, 10.531], [0.257, 4.085, 6.147], [2.465, 3.141, 6.771], [10.158, 2.25, 13.133], [2.119, 8.528, 7.29], [7.323, 1.287, 8.771], [10.026, 3.853, 7.6], [3.101, 0.407, 6.704], [5.366, 3.873, 5.584], [4.974, 5.577, 11.594], [0.922, 7.451, 7.353], [8.92, 3.163, 12.479], [9.674, 4.603, 12.169], [9.201, 5.213, 8.001], [2.442, 6.953, 11.942], [5.485, 5.223, 10.045], [3.167, 1.871, 7.452], [7.318, 8.254, 6.118], [9.773, 2.424, 22.288], [8.418, 9.428, 23.748], [3.168, 5.923, 23.758], [8.418, 5.923, 23.75], [9.786, 5.922, 22.281], [7.117, 4.171, 23.387], [9.786, 9.425, 22.279], [9.528, 5.999, 20.16], [1.442, 8.086, 19.023], [3.23, 1.945, 13.593], [1.871, 7.673, 23.388], [7.123, 7.674, 23.379], [0.359, 2.406, 16.325], [8.36, 0.688, 21.798], [5.968, 2.426, 23.816], [0.279, 2.328, 18.457], [8.209, 7.664, 19.712], [3.11, 4.166, 21.807], [9.864, 4.23, 18.368], [1.864, 0.676, 23.395], [7.664, 2.266, 16.188], [4.125, 9.434, 20.083], [3.992, 0.224, 17.819], [7.287, 4.395, 17.521], [5.529, 9.352, 18.3], [0.716, 2.424, 23.817], [5.639, 4.171, 22.003], [6.118, 2.591, 17.514], [3.51, 4.196, 19.537], [4.534, 5.924, 22.285], [0.39, 4.171, 22.005], [5.978, 5.929, 23.808], [9.359, 0.696, 18.087], [9.591, 2.322, 20.133], [3.122, 7.676, 21.804], [5.638, 0.678, 22.003], [4.522, 2.425, 22.294], [1.277, 0.447, 19.074], [3.175, 0.822, 19.557], [4.399, 5.893, 20.276], [5.979, 9.422, 23.809], [6.576, 0.641, 18.053], [5.649, 7.675, 21.991], [0.975, 7.126, 16.537], [7.117, 0.676, 23.386], [7.134, 2.637, 19.493], [4.533, 9.425, 22.287], [0.097, 9.423, 18.45], [3.16, 2.427, 23.776], [3.189, 7.455, 19.724], [8.361, 4.165, 21.799], [8.215, 4.37, 19.517], [0.727, 5.927, 23.812], [2.052, 5.677, 19.401], [3.167, 9.427, 23.759], [4.393, 2.381, 20.126], [0.39, 0.678, 22.004], [3.109, 0.687, 21.808], [5.886, 6.171, 17.319], [4.442, 7.53, 18.2], [1.865, 4.171, 23.394], [8.41, 2.426, 23.767], [2.132, 2.737, 19.066], [0.401, 7.674, 21.995], [7.02, 6.122, 19.234], [8.373, 7.676, 21.794], [8.014, 0.764, 19.627], [0.496, 6.073, 18.197], [9.466, 9.488, 20.158], [0.726, 9.421, 23.81], [6.716, 5.596, 15.4], [9.454, 7.682, 18.165], [6.608, 8.085, 17.108], [8.492, 9.382, 14.248], [7.999, 4.093, 15.499], [1.572, 2.729, 12.958], [4.887, 8.954, 14.153], [9.178, 0.67, 15.708], [3.779, 0.635, 15.445], [3.344, 5.778, 11.349], [5.112, 9.203, 11.84], [0.87, 6.587, 11.781], [4.466, 6.65, 15.538], [10.306, 9.797, 12.259], [4.752, 4.425, 17.979], [4.509, 2.158, 11.584], [4.224, 4.276, 14.708], [4.87, 2.494, 15.999], [6.828, 7.588, 14.305], [6.949, 9.32, 19.75]]}, "structure_after_r2SCAN": {"cell_angstrom": [10.5, 10.5, 29.0], "elements": "O Si O O O O Si O O O Si O O O Si O O Si O Si O Si O O O Si O Si Si O Si Si O O O O Si O O O O O Si O O O O O Si Si Si Si O O O O O O O O Si O O Si Si Si O O Si O Si O Hf O O O Hf Hf Hf O O O Hf Hf O O O Hf Hf O O Hf O O O O Hf O O Hf Hf Hf O O O O O O Hf O Hf O O O O O Hf O Hf Hf O Hf O Hf O O O O O O Hf O Hf O O O O O Hf Hf O O O O O O Sn Sn O Ca Ca O Ca O O O O Ca Ca O Ca O", "tags": "101011110110010110111010100010111101110000100001001010100100000101101100222222211122122112121111122112221122211121212121212121212211221212111211111111111111111111", "positions_angstrom": [[2.822, 8.238, 10.98], [9.276, 6.598, 8.9], [1.023, 9.738, 9.83], [2.996, 5.014, 5.183], [4.933, 4.244, 12.485], [9.081, 7.266, 12.738], [0.703, 4.046, 15.584], [8.785, 10.405, 10.247], [1.563, 6.036, 6.914], [8.917, 6.294, 10.414], [10.334, 10.458, 10.672], [9.256, 2.443, 7.467], [2.486, 1.594, 8.907], [0.479, 9.792, 16.119], [8.118, 1.306, 7.356], [8.244, 2.402, 11.085], [1.653, 4.127, 14.23], [5.619, 5.34, 8.454], [3.223, 0.21, 11.362], [2.59, 9.709, 10.309], [7.746, 3.444, 13.46], [3.418, 9.474, 7.437], [2.9, 7.133, 13.348], [8.483, 7.932, 8.381], [0.548, 8.316, 13.994], [4.455, 5.193, 5.886], [5.246, 6.572, 5.523], [1.819, 4.564, 6.25], [1.169, 8.474, 15.46], [4.248, 5.209, 7.544], [3.819, 7.844, 14.502], [1.372, 2.489, 9.744], [9.822, 4.834, 15.231], [1.523, 4.696, 16.791], [0.328, 7.123, 8.846], [5.62, 6.915, 12.089], [9.701, 8.738, 13.238], [2.118, 3.162, 11.031], [0.644, 3.569, 8.754], [4.739, 2.2, 7.6], [10.146, 8.079, 6.472], [4.772, 8.794, 6.861], [9.786, 6.137, 11.772], [6.522, 4.073, 7.935], [7.016, 1.912, 6.322], [3.622, 9.763, 9.04], [6.17, 6.789, 7.982], [6.276, 0.6, 11.132], [5.922, 2.996, 6.844], [5.887, 7.631, 6.608], [7.604, 1.055, 10.364], [8.675, 8.676, 6.956], [2.766, 8.841, 15.308], [8.685, 10.321, 7.005], [0.293, 1.522, 10.485], [0.257, 4.085, 6.147], [2.465, 3.141, 6.771], [10.07, 2.193, 13.087], [2.119, 8.528, 7.29], [7.323, 1.287, 8.771], [10.026, 3.853, 7.6], [3.101, 0.407, 6.704], [5.366, 3.873, 5.584], [4.935, 5.557, 11.549], [0.922, 7.451, 7.353], [8.881, 3.145, 12.392], [9.698, 4.543, 12.076], [9.201, 5.213, 8.001], [2.414, 6.908, 11.819], [5.508, 5.179, 10.029], [3.167, 1.871, 7.452], [7.318, 8.254, 6.118], [9.818, 2.482, 21.953], [8.463, 9.486, 23.414], [3.213, 5.982, 23.423], [8.463, 5.982, 23.415], [9.831, 5.981, 21.946], [7.162, 4.23, 23.052], [9.831, 9.484, 21.944], [9.576, 6.063, 19.818], [1.439, 8.143, 18.736], [3.118, 1.907, 13.527], [1.916, 7.732, 23.053], [7.168, 7.733, 23.044], [0.372, 2.481, 16.026], [8.405, 0.746, 21.463], [6.013, 2.484, 23.481], [0.302, 2.364, 18.156], [8.232, 7.722, 19.394], [3.155, 4.225, 21.472], [9.856, 4.262, 18.055], [1.908, 0.734, 23.06], [7.702, 2.319, 15.992], [4.152, 9.495, 19.767], [4.032, 0.296, 17.532], [7.252, 4.425, 17.302], [5.545, 9.402, 18.017], [0.761, 2.482, 23.483], [5.684, 4.23, 21.668], [6.108, 2.596, 17.264], [3.502, 4.256, 19.221], [4.579, 5.983, 21.951], [0.435, 4.23, 21.67], [6.023, 5.988, 23.473], [9.389, 0.75, 17.763], [9.627, 2.378, 19.815], [3.167, 7.735, 21.469], [5.683, 0.736, 21.668], [4.566, 2.484, 21.96], [1.311, 0.495, 18.724], [3.19, 0.889, 19.257], [4.423, 5.944, 19.934], [6.024, 9.481, 23.474], [6.613, 0.665, 17.769], [5.694, 7.734, 21.657], [1.003, 7.152, 16.299], [7.162, 0.735, 23.052], [7.17, 2.661, 19.228], [4.578, 9.484, 21.952], [0.115, 9.476, 18.122], [3.204, 2.485, 23.441], [3.19, 7.513, 19.414], [8.406, 4.224, 21.464], [8.234, 4.398, 19.227], [0.772, 5.986, 23.477], [2.052, 5.743, 19.138], [3.212, 9.486, 23.425], [4.435, 2.448, 19.771], [0.435, 0.737, 21.669], [3.154, 0.746, 21.474], [5.881, 6.206, 17.089], [4.456, 7.598, 17.911], [1.91, 4.23, 23.059], [8.455, 2.484, 23.432], [2.134, 2.781, 18.81], [0.445, 7.733, 21.66], [7.042, 6.184, 18.964], [8.418, 7.735, 21.459], [8.05, 0.797, 19.314], [0.485, 6.124, 17.954], [9.491, 9.549, 19.826], [0.771, 9.48, 23.476], [6.764, 5.693, 15.224], [9.453, 7.747, 17.828], [6.602, 8.15, 16.782], [8.542, 9.415, 14.095], [7.99, 4.158, 15.324], [1.486, 2.688, 12.879], [4.893, 8.963, 13.976], [9.239, 0.791, 15.383], [3.805, 0.583, 15.222], [3.325, 5.763, 11.185], [5.108, 9.131, 11.671], [0.847, 6.533, 11.684], [4.468, 6.65, 15.362], [10.331, 9.765, 12.125], [4.711, 4.462, 17.622], [4.488, 2.132, 11.62], [4.107, 4.309, 14.667], [4.909, 2.466, 15.728], [6.876, 7.72, 14.291], [6.966, 9.354, 19.454]]}, "run_times": ["melt and quench of 2 cells with the learned potential PET-MAD, 64 runs (162 atoms): 1,901 to 6,134 s each on 4 vCPUs (AMD EPYC, Intel Xeon).", "r²SCAN relaxation, 128 runs (162 atoms): 123 to 1,045 s each on 16 vCPUs (AMD EPYC, Intel Xeon).", "HSE06 single point, 4 runs (162 atoms): 644 to 1,051 s each on 16 vCPUs (Intel Xeon)."]}